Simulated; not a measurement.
{"formula": "SrMoO4", "space_group": "I4_1/a", "property": "a structure, formation energy and energy above competing phases from up to four learned potentials", "method": {"name": "a look by learned potentials, starting from the crystal as relaxed in r²SCAN", "program": "UPET 0.3.1; MACE 0.3.16; ASE 3.30", "run_in": "the learned potential PET-MAD", "as_run": ["Learned potentials relaxed the crystal again, with its symmetry kept, so the structure and all values here come from their relaxations and not from DFT's. They give no moments and no gap. This is PET-MAD's structure."], "in_general": "Up to four learned potentials, and not DFT, relax the crystal, its elements and its likeliest competing phases: PET-MAD 1.6 and PET-OMATPES, which learned r²SCAN, and PET-OMat and MACE-MPA-0, which learned PBE. The first that suits it gives the values. None has dispersion or tells magnetic orders apart. For nine in ten dense, nonmagnetic crystals, volume was within 1% of r²SCAN's, and energy above competing phases within 25 meV per atom. ASE relaxes each structure, and our own scripts compare their energies. A gas is taken as a solid, with a fixed correction to r²SCAN's gas in the potentials that learned that functional."}, "notes": ["potential | learned from | space group | volume (Å³ per atom) | formation energy (eV per atom) | height above the lowest mixture (meV per atom) | height above the formula's lowest other listed structure (meV per atom)", "Fixed settings of the potentials' relaxations of a crystal and its competing phases, unless a run says otherwise: BFGS moves the atoms and the cell together, in steps of up to 0.15 Å, until the forces are under 0.003 eV/Å or ten energies in a row lie within 0.04 meV per atom. It stops after 300 steps, or fewer in a cell of over 20 atoms, and has then settled only if its energy moved by under 2 meV per atom in the last fifth of those steps."], "values": {"volume_in_a_learned_potential_at_its_own_relaxed_structure_in_Å³_per_atom": 14.6, "formation_energy_in_a_learned_potential_at_its_own_relaxed_structures_in_eV_per_atom": -2.774, "energy_above_competing_phases_in_a_learned_potential_at_its_own_relaxed_structures_in_meV_per_atom": -255}, "structure": {"origin_choice": 2, "cell": {"a": 5.411, "c": 11.987}, "sites": [["Sr", "4a", 0, 0.25, 0.125], ["Mo", "4b", 0, 0.25, 0.625], ["O", "16f", 0.138, 0.0137, 0.7065]], "relaxed_in": "r²SCAN", "starting_structure": "a measured one from the Crystallography Open Database"}, "notes_on_the_results": {"notes": ["Learned potentials relaxed the crystal again, with its symmetry kept, so the structure and all values here come from their relaxations and not from DFT's. They give no moments and no gap. This is PET-MAD's structure.", "Relaxed SrMoO₄: space group I4_1/a, 12 atoms in the primitive cell, 14.60 Å³ per atom, 4.69 g/cm³", "{\"group\": \"I4_1/a\", \"origin\": 2, \"cell\": {\"a\": 5.408, \"c\": 11.982}, \"sites\": [[\"Sr\", \"4a\", 0, 0.25, 0.125], [\"Mo\", \"4b\", 0, 0.25, 0.625], [\"O\", \"16f\", 0.138, 0.013, 0.7063]]}", "Neighbours: Sr has 8 O (4 at 2.58 and 4 at 2.61 Å) [SrO₈ triangular dodecahedron]. Mo has 4 O at 1.77 Å [MoO₄ tetrahedron]. O has 1 Mo at 1.77 Å and 2 Sr at 2.58 and 2.61 Å. The shortest Sr–Mo distance is 3.82 Å.", "PET-MAD | r²SCAN | I4_1/a | 14.60 | −2.774 | −255 | −52", "PET-OMATPES | r²SCAN | I4_1/a | 14.63 | −2.761 | −251 | −52", "PET-OMat | PBE | I4_1/a | 15.15 | not given | not given | −36", "MACE-MPA-0 | PBE | I4_1/a | 15.44 | not given | not given | −43", "Each potential's energies are on its own scale. It relaxed the elements too, and the listed phases that were likeliest to compete: 10 compounds of other formulas and one other structure of this formula. In PET-MAD the energy above these competing phases is −255 meV per atom, which is the height above the mixture.", "PET-OMat and MACE-MPA-0 learned the oxides and fluorides of Mo with a Hubbard U and the metal without, so those energies can't be compared. Given the above, the following numbers count as no result, and can be far off. PET-OMat gave a formation energy of −1.723 eV per atom and a height of −221 meV per atom above the lowest mixture. MACE-MPA-0 gave a formation energy of −1.611 eV per atom and a height of −225 meV per atom above the lowest mixture.", "In PET-MAD, the lowest mixture is 56% Sr₃MoO₆ (structure by analogy, space group P1) and 44% MoO₃ (from the Materials Project, space group P2_1/c), by atoms. In PET-OMATPES, it is 56% Sr₃MoO₆ (structure by analogy, space group P1) and 44% MoO₃ (space group P2_1/c), by atoms. In PET-OMat, it is 56% Sr₃MoO₆ (from Alexandria, space group R-3) and 44% MoO₃ (space group P2_12_12_1, relaxed from Pnma), by atoms. In MACE-MPA-0, it is 56% Sr₃MoO₆ (structure by analogy, space group P1) and 44% MoO₃ (from the Materials Project, space group Pbcn, relaxed from P2_1/c), by atoms. In each potential, the formula's lowest other listed structure is SrMoO₄ (structure by analogy, space group P2_1/c).", "Relaxing the crystal took 6 steps in PET-MAD, 11 steps in PET-OMATPES (from PET-MAD's result), 17 steps in PET-OMat and 19 steps in MACE-MPA-0."]}, "run_times": {"this_calculation": ["The learned potentials MACE-MPA-0, PET-MAD, PET-OMat and PET-OMATPES, relaxation in each, 17 runs: from 16 s (1 atom) to 1.8 min (70 atoms) on 4 vCPUs (AMD EPYC), summing to 14 min."]}}